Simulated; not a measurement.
{"formula": "CaIrGe2", "space_group": "Cmcm", "property": "electric field gradients and quadrupole couplings", "method": {"name": "r²SCAN", "program": "dft", "known_error": "These runs use's own PAW data, which differ from the ground state's."}, "notes": ["The gradients are for atoms at rest. Vzz is the tensor's principal value of largest size. A coupling is the size of eQVzz/h, for the isotope's tabulated quadrupole moment Q (Stone, IAEA, INDC(NDS)-0833, 2021).", "Spin–orbit coupling is left out, which can move the gradients at and beside Ir. In our tests it moved some heavy elements' by next to nothing, and Bi's in Bi₂Se₃ by over half."], "caution": "Some of these results are doubtful; see the notes after them.", "structure": {"cell": {"a": 4.074, "b": 10.708, "c": 6.98}, "sites": [["Ca", "4c", 0, 0.0665, 0.25], ["Ir", "4c", 0, 0.7896, 0.25], ["Ge", "8f", 0, 0.3472, 0.0483]], "relaxed_in": "r²SCAN", "starting_structure": "a guess, made by putting other elements into another crystal's structure, and relaxing or resizing it with learned potentials"}, "values": {"sites": {"Ca": {"Vzz_1e21_V_per_m2": -3.09, "asymmetry": 0.8, "isotope": "43Ca", "quadrupole_coupling_size_MHz": 3.05, "highest_NQR_line_MHz": 0.608}, "Ir": {"Vzz_1e21_V_per_m2": -10.5, "asymmetry": 0.52, "Vzz_axis": "along a", "isotope": "191Ir", "quadrupole_coupling_size_MHz": 208, "highest_NQR_line_MHz": 109}, "Ge": {"Vzz_1e21_V_per_m2": 9.78, "asymmetry": 0.43, "isotope": "73Ge", "quadrupole_coupling_size_MHz": 46.3, "highest_NQR_line_MHz": 7.6}}}, "ground_state": {"method": "r²SCAN", "program": "dft", "energy_above_hull_meV_per_atom": 53, "magnetic_order": "none"}, "notes_on_the_results": {"notes": ["By Löwdin's projections in the DFT code, Ir's d orbitals hold 8.11 electrons, and dxy + dx²−y² − (dxz + dyz)/2 − dz² is −0.02, with z along the axis of Vzz. These counts move charge from anions to cations, so they compare only between sites with like neighbours, and to about 0.03 electron. A positive imbalance makes Vzz more positive, but uneven p orbitals, which aren't counted, often outweigh it.", "The gradient at Ir is less sure than the known error says.", "At Ca and Ge, a coarser mesh of k-points may change the gradient by up to a quarter, or by 0.04 × 10²¹ V/m² where it is small.", "The remaining notes are on the crystal's structure and ground state.", "Another structure of this formula, one from OQMD in space group Immm, lies 29 meV per atom below the crystal."]}, "run_times": {"this_property": ["r²SCAN single point with electric field gradients (8 atoms, 2,700 k-points): 3.5 min on 4 vCPUs (Intel Xeon).", "r²SCAN single point with electric field gradients on a coarser k-mesh as a check (8 atoms, 1,344 k-points): 73 s on 4 vCPUs (Intel Xeon).", "r²SCAN single point (8 atoms, 576 k-points): 45 s on 4 vCPUs (Intel Xeon).", "Together these used 22 vCPU-minutes."]}}